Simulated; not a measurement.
{"formula": "CsPbI3", "space_group": "Pnma", "property": "the band gap as a Kohn–Sham gap plus an explicit derivative discontinuity", "method": {"name": "the GLLB-SC potential, starting from the crystal as relaxed in r²SCAN+rVV10", "program": "GPAW 26.7.0", "run_in": "GLLB-SC", "in_general": "Kuisma and colleagues' potential (2010) models exact exchange, and jumps when an electron is added. It runs self-consistently on the ground state's structure, in any antiferromagnetic order, without spin–orbit coupling. Against measured gaps (Tran and Blaha's list, 2017), at measured cells, ours err by 0.35 eV without bias for 29 common s–p semiconductors. They average 0.8 eV too high for 19 wide-gap insulators, and 0.9 too low for four copper(I) compounds. GPAW gives the levels and the discontinuity, and our own scripts find the band edges. Any check in JDFTx uses pseudopotentials from an atomic solver of our own, since it can't read GPAW's files.", "caveats": ["Two forms have this group. This is the yellow one, and the black perovskite is calculated apart."]}, "values": {"band_gap_in_GLLB-SC_in_eV": 4.1, "excess_of_the_least_direct_gap_over_the_band_gap_in_GLLB-SC_in_eV": 0.05}, "structure": {"cell": {"a": 10.448, "b": 4.789, "c": 17.746}, "sites": [["Cs", "4c", 0.0836, 0.25, 0.1715], ["Pb", "4c", 0.3396, 0.25, 0.9391], ["I", "4c", 0.1999, 0.25, 0.7862], ["I", "4c", 0.3385, 0.25, 0.5022], ["I", "4c", 0.4669, 0.25, 0.1142]], "relaxed_in": "r²SCAN+rVV10", "starting_structure": "a measured one from the Crystallography Open Database"}, "notes_on_the_results": {"notes": ["Band gap in GLLB-SC, by GPAW, on the structure that r²SCAN+rVV10 gave: 4.10 eV, indirect, from a point near k = (0, 0.17, 0) to a point near k = (0.45, 0, 0). The least direct gap is 4.15 eV, at a point near k = (0.39, 0, 0). Here k is in the reciprocal axes of the conventional cell.", "The Kohn–Sham levels lie 2.87 eV apart, and the derivative discontinuity raises the empty ones by 1.23 eV.", "Band gap in r²SCAN+rVV10 itself, by our DFT code in the ground state: 2.82 eV, indirect, from a point near k = (0, 0.17, 0) to the zone-boundary point k = (0.5, 0, 0.5)."]}, "run_times": {"this_calculation": ["GPAW, GLLB-SC ground state and band-edge search (20 atoms, 12 k-points): 15 min on 16 vCPUs (AMD EPYC)."]}}